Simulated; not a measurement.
{"formula": "LaCrAl4", "space_group": "Pmma", "property": "magnetocrystalline anisotropy and orbital moments", "method": {"name": "r²SCAN with spin–orbit coupling, in the projected form, by second variation, summed by tetrahedra", "program": "dft", "known_error": "On 20 ferromagnetic metals in our tests, given their measured structures and orders, it had the measured easy direction for 16 and the anisotropy constant within a factor of two for 10, but another order can reverse its sign. r²SCAN has no unique form for spins that can tilt. On 60 random magnets with small cells, in the DFT code but with smearing, older PAW data and coarser k-meshes, the spin–orbit part in its multicollinear form, which we trust less, differed from the projected form's by a median of 21%, and had the other sign for 6. In the projected form, second variation came within 10% of self-consistent runs for 56 of the 58 of those that had both."}, "notes": ["The anisotropy field is 2K/M, the magnetic hardness is √(K/μ₀M²), and the bound on the energy product is for a coercivity as large as that field.", "The anisotropy is for 0 K, and includes the dipolar energy. We haven't tested the orbital moments against measurements.", "An element's sites are numbered as they come in the structure.", "The remaining notes are on the crystal's structure and ground state.", "r²SCAN puts the magnetic metals Cr, Fe and Co too low in energy beside many of their compounds, so one that has been made can seem unstable, most of all where that element is among its competing phases.", "r²SCAN can give a metal moments that are too large, or that the real one lacks, and can choose the wrong order."], "structure": {"cell": {"a": 7.912, "b": 4.184, "c": 7.046}, "sites": [["La", "2e", 0.25, 0, 0.3768], ["Cr", "2e", 0.25, 0, 0.7956], ["Al", "2a", 0, 0, 0], ["Al", "2f", 0.25, 0.5, 0.0381], ["Al", "4j", 0.0605, 0.5, 0.706]], "relaxed_in": "r²SCAN", "starting_structure": "a calculated one from the Alexandria database"}, "values": {"anisotropy_constant_MJ_per_m3": 0.097, "anisotropy_energy_meV_per_magnetic_atom": 0.071, "easy_axis": "b", "hard_axis": "c", "direction_is_clear_of_the_k_point_error": true, "anisotropy_field_T": 0.9, "magnetic_hardness_parameter": 1.29, "bound_on_the_energy_product_kJ_per_m3": 15, "spin_magnetisation_T": 0.27, "orbital_moments_μB": {"spins along b": {"La": -0.006, "Cr": -0.015}, "spins along a": {"La": -0.002, "Cr": -0.012}}}, "ground_state": {"method": "r²SCAN", "program": "dft", "energy_above_hull_meV_per_atom": 95, "magnetic_order": "ferromagnetic"}, "notes_on_the_results": {"notes": ["Spin–orbit coupling is added to the collinear state by second variation. In r²SCAN the spin moments within atomic spheres are La −0.03, Cr 2.58, Al1 −0.04 μB.", "The easiest direction is b. Spins along a cost 0.071 meV per magnetic atom more, and along c, the hardest, 0.139. The barrier between the first two is K = 0.097 MJ/m³, to within about 0.005 from the k-points and how they are summed.", "In meV per magnetic atom, the energy along a less that along b is made of +0.056 from spin–orbit coupling in second variation with smearing, +0.001 from removing the smearing and +0.013 from the dipolar fields between the atoms (without a sample's shape). Half the change in each element's spin–orbit energy is La +0.029, Cr +0.018, Al +0.007. That splits what two elements cause together equally between them, and would add up to the first part if second order were exact.", "Orbital moments are means over a site's atoms, projected on orthogonalised (Löwdin) atomic orbitals, in second variation, and positive where parallel to the atom's spin.", "The dipolar part is summed over the spin density of the run without spin–orbit coupling. It leaves out each atom's field on itself, taking an atom to be all the points that lie nearest to it. With touching spheres as the atoms, it would be +0.017 meV per magnetic atom, in place of +0.013.", "In its projected form, r²SCAN sees the spin density only along the direction that is being tested, so a tilt of the spins away from that direction has no exchange field.", "The finest k-mesh has 2,000 points. The directions' energies are summed on it by tetrahedra, which have no smearing but converge more slowly with the k-mesh. The density, the spin and orbital moments and the elements' shares have a Gaussian smearing of 0.1 eV. The PAW data and the cutoff, of 528 eV, are the defaults of the DFT code."]}, "run_times": {"this_property": ["r²SCAN single point (12 atoms, 250 k-points, spin-polarised): 34 s on 4 vCPUs (Intel Xeon).", "NumPy and SciPy, dipolar sum over the spin density: 9 s on 4 vCPUs (Intel Xeon).", "r²SCAN single point with force-theorem magnetic anisotropy, continued from the converged state (12 atoms, 250 k-points, 2,000-point k-mesh for the non-self-consistent bands, spin-polarised): 4.1 min on 4 vCPUs (Intel Xeon).", "Together these used 19 vCPU-minutes."]}}